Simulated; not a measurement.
{"formula": "ScPSe3S", "space_group": "P-1", "property": "large polarons", "method": {"name": "r²SCAN+rVV10, by Fröhlich's model and Feynman's solution of it, from the band masses, the Born charges and the vibrations at Γ, with the response to a field in r²SCAN", "program": "dft", "known_error": "In our tests on six simple semiconductors and halides, the electrons' coupling lay within 20% of the value that follows from measurements in five (listed by Devreese, arXiv:cond-mat/0004497) and was half of it in CuCl (whose measured phonon we took from memory), and holes, edges of d or f bands and compounds of Pb, Bi or Po weren't tested."}, "notes": ["Spin–orbit coupling is left out. Where an edge is made of the levels of Se, other than s levels, it can change that carrier's mass severalfold, and the other values change with the mass.", "Masses are in electron masses, at the polar phonons' energy from each band edge, and α is the Fröhlich coupling. The model leaves out short-range forces, which can trap a carrier whatever its α.", "Here k is in the reciprocal vectors of the cell that is given.", "The remaining notes are on the crystal's structure and ground state.", "The gap in r²SCAN+rVV10 is typically 20 to 30% too narrow, by our tests."], "caution": "Some of these results are doubtful; see the notes after them.", "structure": {"cell": {"a": 6.499, "b": 6.728, "c": 6.955, "alpha": 84.63, "beta": 89.45, "gamma": 78.54}, "sites": [["Sc", "2i", 0.2114, 0.1869, 0.0653], ["P", "2i", 0.3133, 0.7764, 0.8094], ["Se", "2i", 0.0642, 0.0531, 0.7401], ["Se", "2i", 0.119, 0.5439, 0.787], ["Se", "2i", 0.4127, 0.2636, 0.374], ["S", "2i", 0.4138, 0.7886, 0.0874]], "relaxed_in": "r²SCAN+rVV10", "starting_structure": "a calculated one from the Open Quantum Materials Database"}, "values": {"electron_frohlich_coupling": 1.06, "electron_polaron_binding_meV": 34, "electron_polaron_mass_m_e": 1.2, "hole_frohlich_coupling": 1.24, "hole_polaron_binding_meV": 40, "hole_polaron_mass_m_e": 1.9, "mean_longitudinal_polar_phonon_meV": 31}, "ground_state": {"method": "r²SCAN+rVV10", "program": "dft", "energy_above_hull_meV_per_atom": 5, "magnetic_order": "none"}, "notes_on_the_results": {"notes": ["ε∞ is 6.58 and ε₀ is 9.75, and 1/ε∞ − 1/ε₀, as a mean over directions, is 0.0467. The longitudinal polar modes that screen most lie between 15 and 59 meV. One mean stands for them only roughly.", "Electrons, at Γ: the conductivity mass is 0.89, and α uses ⟨√m⟩² = 1.3. Summed over the polar modes, α is 1.06, and with a mean phonon of 32 meV the length √(ħ/2mω) is 9.7 Å. The polaron is bound by 34.0 meV, and its mass is 1.2. With the band's anisotropy, the coupling adds to the polaron's mass, to first order, as α = 1.44 would in a round band. By direction and band, the masses run from about 0.61 to 10 or more, so one mass stands for them only roughly.", "Holes, at a point near k = (−0.33, 0.03, 0.14): the conductivity mass is 1.5, and α uses ⟨√m⟩² = 1.5. Summed over the polar modes, α is 1.24, and with a mean phonon of 31 meV the length √(ħ/2mω) is 8.8 Å. The polaron is bound by 39.6 meV, and its mass is 1.9. With the band's anisotropy, the coupling adds to the polaron's mass, to first order, as α = 1.40 would in a round band. By direction and band, the masses run from about 0.94 to 4.0 or more, so one mass stands for them only roughly. Another valley at the zone-boundary point k = (0, 0, 0.5), 0.06 eV further from the gap, is left out.", "Each band within 0.12 eV of an edge is calculated out to 0.4 Å⁻¹ from it, and interpolated smoothly between the calculated directions. The conductivity mass is from the carriers' mean squared speed in those bands, by Boltzmann's weights. Their kT is set to two fifths of the phonons' energy, so that a parabolic band's current would be carried at that energy.", "For the coupling and the range of masses, a band is taken as a parabola in each direction, which understates α and the polaron's mass where it flattens further out. Where it doesn't reach the phonons' energy, the parabola is fitted where it comes nearest to that, and is rough. In the coupling, a split-off band counts by its Boltzmann factor at 300 K, or is left out if it's over 0.04 eV away and flat in some direction. A polaron's mass is the conductivity mass times the factor that Feynman's whole solution gives for the ellipsoid that best fits its band.", "With so narrow a calculated gap, ε∞ and a light band's mass can be far off, and the polarons' values with them."]}, "run_times": {"this_property": ["r²SCAN+rVV10 finite-difference Γ-point phonons with their ground state (12 atoms, 60 k-points): 2.5 min on 16 vCPUs (AMD EPYC).", "r²SCAN DFPT permittivity and Born charges with their ground state (12 atoms, 60 k-points, further k-points of its own for the field's response): 49 s on 16 vCPUs (AMD EPYC).", "r²SCAN+rVV10 single point with band energies, 2 runs (12 atoms, 36 k-points): 15 s (bands at 189 k-points) and 23 s (bands at 392 k-points) on 16 vCPUs (AMD EPYC).", "r²SCAN+rVV10 single point with band energies, 3 runs (12 atoms, 36 k-points): from 9 s (bands at 8 k-points) to 11 s (bands at 7 k-points) on 4 vCPUs (AMD EPYC), summing to 29 s.", "Together these used 66 vCPU-minutes."]}}